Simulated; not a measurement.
{"fragment": "CH3C(O)NC", "formula": "C3H3NO", "face": "Ir(111)", "about": "Part of a network of reactions for the thermal atomic layer deposition of Ir on itself. The slab was cut from the crystal at rev-vdW-DF2's lattice (a = 3.859 Å), and is 11.1 Å thick, with its lowest 67% of atoms held. In rev-vdW-DF2's tests of this slab with Cl, CO and an adatom, a finer k-mesh than the energies' moved an energy of adsorption by up to 0.02 eV (1.0%), a wider cell (where the site was the same) by 0.05 eV (2.3%), and more held layers by 0.06 eV (2.9%), where the percentages are of those energies' mean size.", "method": "Plane-wave PAW DFT. rev-vdW-DF2 made the structures and vibrations, from starts that learned potentials proposed, and r²SCAN+rVV10, optB88-vdW and RPBE are single points on those structures. optB88-vdW is close kin to rev-vdW-DF2, so their agreement shows little, and RPBE has no dispersion, so it binds large fragments too weakly. A star marks what is adsorbed. Each fragment is alone in its cell on a clean face, where a film that grows is crowded and rough. Energies are electronic, with no zero-point energy unless they say so. The slab is Ir96, with its lowest 64 atoms held, in a cell of 1.03 nm² by 30 Å, with a dipole correction. Its k-mesh is 2×2 shifted for structures and 3×3 shifted for energies, which are extrapolated from a Gaussian smearing of 0.2 eV. Each energy had a search for lower electronic states. rev-vdW-DF2's also tested for a magnet, and the other methods have spin only where it found one. Free molecules and solids were relaxed in rev-vdW-DF2 too, in cells and meshes of their own, and each method has one cutoff for them and the slab. Atoms count as bonded within 1.22 times the sum of their covalent radii plus 0.1 Å, and hollows of different stacking aren't told apart. Wavenumbers are with the slab held still, so by the reduced mass the stretch of a bond to one of its atoms is too low, by up to about half where that atom is much the lighter.", "search": "The learned potential PET-MAD relaxed 112 starts, which were made by docking it at random sites. It then tried 96 changes to the lowest. Another learned potential relaxed 144 more starts. DFT relaxed 4 of the proposed structures.", "known_errors": ["Against 9 binding energies of H, O and small molecules on Ru, Rh and Ir, derived from measurements, the mean absolute error was 0.33 eV (29% of the mean size) in rev-vdW-DF2, 0.49 (43%) in r²SCAN+rVV10, 0.33 (29%) in optB88-vdW and 0.29 (25%) in RPBE. In rev-vdW-DF2, all of them were too strong. RPBE's error is mostly that of NH₃ and two alkanes, which it binds too weakly or not at all. In rev-vdW-DF2, 7 differences between them of over 0.2 eV (0.61 on average) were 25% off, and 100% had the right sign. So rev-vdW-DF2 missed our pass mark (0.2 eV and 25%, with differences under 50% off and 85% right in sign). Trends between faces are barely tested. No measured case had a halogen, a precursor or a large ligand, or was on Mo or a compound.", "A random 75 early fragments were searched again, about three times as hard and from another seed. In rev-vdW-DF2 that found a state over 0.1 eV lower (3% of a mean formation energy) in 6 of them, by at most 0.8 eV. The larger ones among them had had about 50 to 65 starts on PET-MAD, where later ones have 112."], "formation_energy_eV": {"reaction": "3 CH4(g) + NH3(g) + H2O(g) → CH3C(O)NC* + 7 H2(g)", "rev-vdW-DF2": 3.33, "r²SCAN+rVV10": 3.69, "optB88-vdW": 3.28, "RPBE": 4.75, "range": "1.47 eV, 39% of their mean size (0.41 eV without RPBE)", "signs": "agree"}, "in_rev-vdW-DF2": {"bonded": "C to 3 Ir; O to 1 Ir", "bonds_to_the_slab_Å": {"C1–Ir(s)": [2.04, 2.04, 2.09], "O8–Ir(s)": [2.08]}, "own_bonds_Å": {"C1–N2": 1.32, "N2–C3": 1.34, "C3–C4": 1.5, "C4–H5": 1.09, "C4–H6": 1.1, "C4–H7": 1.1, "C3–O8": 1.29}, "bader_charge_e": -0.57, "bader_charges_e": {"C1": 0.22, "N2": -1.16, "C3": 1.25, "C4": 0.04, "H5": 0.04, "H6": 0.04, "H7": 0.04, "O8": -1.05}, "work_function_eV": {"clean": 5.75, "with_it": 5.17}, "d_band_centre_of_the_bonded_atoms_when_clean_eV": -2.13, "largest_move_of_a_slab_atom_Å": 0.13, "wavenumbers_cm-1": "20 68 134 174 213 239 299 418 474 536 573 644 868 1001 1013 1269 1301 1350 1383 1421 1430 2958 3015 3073", "poses_and_their_eV_above_it_on_the_structures_mesh": [["C to 3 Ir; O to 1 Ir", 0.0], ["C to 3 Ir; O to 1 Ir", 0.09], ["C to 3 Ir; O to 1 Ir", 0.17]], "structure_Å": "C1 0.00 0.00 1.29; N2 -0.01 -0.40 2.55; C3 -0.01 -1.68 2.93; C4 -0.02 -1.97 4.40; H5 -0.01 -1.04 4.98; H6 0.86 -2.58 4.66; H7 -0.91 -2.56 4.65; O8 -0.01 -2.72 2.17; Ir(s) -1.46 -0.63 0.01; Ir(s) 1.45 -0.64 0.01; Ir(s) -0.01 1.74 0.13; Ir(s) -0.01 -2.97 0.11"}, "run_times": ["a search for a fragment's poses with the learned potential PET-MAD (104 atoms): 754 s on 16 vCPUs (AMD EPYC).", "relaxations with a learned potential, and not DFT (104 atoms): 54 s on one shared H100.", "rev-vdW-DF2 relaxation of a slab, 5 runs (96 to 104 atoms): 58 to 1,319 s each on 16 vCPUs (AMD EPYC, Intel Xeon).", "rev-vdW-DF2 single point on a slab, with a search for lower electronic states, 3 runs (96 to 104 atoms): 37 to 565 s each on 16 vCPUs (AMD EPYC).", "r²SCAN+rVV10 single point on a slab, with a search for lower electronic states, 2 runs (96 to 104 atoms): 276 to 404 s each on 16 vCPUs (AMD EPYC).", "optB88-vdW single point on a slab, with a search for lower electronic states, 2 runs (96 to 104 atoms): 70 to 148 s each on 16 vCPUs (AMD EPYC, Intel Xeon).", "RPBE single point on a slab, with a search for lower electronic states, 2 runs (96 to 104 atoms): 52 to 70 s each on 16 vCPUs (AMD EPYC).", "rev-vdW-DF2 force constants of an adsorbate by finite differences in the DFT code, 2 runs (104 atoms): 623 to 747 s each on 16 vCPUs (AMD EPYC)."]}